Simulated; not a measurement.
{"formula": "Co5Pt6Cu", "space_group": "Cmmm", "property": "plasma frequency and Fermi velocity", "method": {"name": "r²SCAN", "program": "The DFT code and BoltzTraP2 26.3.1", "known_error": "In our tests on 28 metals, its plasma frequencies missed the measured ones by 13% in the median and were mostly too high, most of all in the magnets Fe and FeSn, at 1.7 and 2.6 times the measured."}, "notes": ["BoltzTraP2 interpolated the bands from 4113 irreducible k-points. The sums over the Fermi surface are at 300 K, without spin–orbit coupling. The plasma frequency is Drude's, unscreened. All electrons are taken to have one mean free path λ, which isn't calculated. Correlations that make electrons heavier are left out.", "These are the figures of the magnetic order that is given, and can change much with that order.", "The remaining notes are on the crystal's structure and ground state.", "r²SCAN puts the magnetic metals Cr, Fe and Co too low in energy beside many of their compounds, so one that has been made can seem unstable, most of all where that element is among its competing phases.", "r²SCAN can give a metal moments that are too large, or that the real one lacks, and can choose the wrong order."], "values": {"plasma_frequency_eV": 5.78, "rms_fermi_velocity_1e5_m_per_s": 5.1, "resistivity_times_mean_free_path_1e-16_ohm_m2": 10.4, "lowest_plasma_frequency_eV": 5.18, "highest_plasma_frequency_eV": 6.14, "resistivity_times_mean_free_path_along_best_axis_1e-16_ohm_m2": 8.77, "resistivity_times_mean_free_path_along_worst_axis_1e-16_ohm_m2": 14.7, "spin_polarisation_of_current_percent": 70}, "structure": {"cell": {"a": 3.754, "b": 11.642, "c": 7.382}, "sites": [["Co", "2a", 0, 0, 0], ["Co", "4i", 0, 0.333, 0], ["Co", "4j", 0, 0.3262, 0.5], ["Pt", "4l", 0, 0.5, 0.2528], ["Pt", "8n", 0, 0.1664, 0.2477], ["Cu", "2d", 0, 0, 0.5]], "relaxed_in": "r²SCAN", "starting_structure": "a calculated one from the Alexandria database"}, "ground_state": {"method": "r²SCAN", "program": "dft", "energy_above_hull_meV_per_atom": 14, "magnetic_order": "ferromagnetic"}, "notes_on_the_results": {"notes": ["The plasma frequency is 6.14 eV along a, 5.98 along b and 5.18 along c, with a root mean square of 5.78.", "The resistivity times λ is 8.77 × 10⁻¹⁶ Ω m² along a, 9.31 along b and 14.7 along c, with a harmonic mean of 10.4.", "The mean plasma frequency is 5.34 eV for the majority spin and 2.22 eV for the minority spin, which add in squares. In these sums the two spins have 0.15 and 0.51 states per eV and atom, with root-mean-square velocities of 9.98 and 2.23 × 10⁵ m/s. With one relaxation time, the current's spin polarisation is 70%, in favour of the majority spin."]}, "run_times": {"this_property": ["r²SCAN single point with band energies, 26 runs (12 atoms, 756 k-points, spin-polarised): from 37 s (bands at 99 k-points) to 61 s (bands at 320 k-points) on 16 vCPUs, summing to 21 min.", "BoltzTraP2, band interpolation and Boltzmann transport, 4 runs (12 atoms, 20 bands): from 48 s (1,463 irreducible k-points) to 60 s (565 irreducible k-points) on 4 vCPUs (AMD EPYC), summing to 3.7 min.", "BoltzTraP2, band interpolation and Boltzmann transport (12 atoms, 20 bands, 4,113 irreducible k-points): 85 s on 32 vCPUs (AMD EPYC).", "Together these used 6.5 vCPU-hours."]}}